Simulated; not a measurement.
{"formula": "AuSi2As4", "space_group": "I-42m", "property": "relaxed structure and formation energy", "method": {"name": "r²SCAN", "program": "dft", "known_error": "On compounds other than oxides and halides in our tests, it missed measured formation enthalpies by 0.06 eV per atom and volumes by 1.6% on average. Its competing phases and elements may have used any of our builds. Put on one zero, their energies agreed within 0.13 meV per atom in nine of ten, but about one magnetic run in fifty ended in another state."}, "notes": ["A learned potential took the relaxation's first steps, and DFT finished it. No distortion of lower symmetry was looked for, except any that an order of spins or orbitals brings, so the crystal may be unstable against one.", "The values with spin–orbit coupling rest on a further run, with no atom moved. All the others leave it out.", "The hull is built from a list of measured and predicted phases of these elements, in the same method. Most of those were relaxed by a learned potential and then loosely by DFT, which in a few left the potential's cell as it was.", "In our tests the cohesive energies of 22 transition metals missed by 0.4 eV per atom on average, and a compound carries its elements' errors in proportion.", "The states at the Fermi level are averaged over about 0.1 eV.", "The formation energy is relative to fcc Au, diamond Si and black As (not its usual form).", "Our list of phases has no other structure of this formula, so none was compared."], "values": {"formation_energy_eV_per_atom": -0.002, "energy_above_hull_meV_per_atom": 122, "cohesive_energy_eV_per_atom": 3.46, "band_gap_eV": 0.0, "states_at_fermi_level_per_eV_per_atom": 0.42, "unenhanced_sommerfeld_coefficient_mJ_per_K2_per_mol_of_atoms": 0.98, "density_g_per_cm3": 6.03, "volume_Å3_per_atom": 21.75, "magnetic_order": "none", "formation_energy_with_spin_orbit_eV_per_atom": 0.001, "band_gap_with_spin_orbit_eV": 0.0, "states_at_fermi_level_with_spin_orbit_per_eV_per_atom": 0.41, "dimensions_of_bonding": 3, "is_polar": false, "nearest_neighbours_Å": {"Si–As": 2.36, "Au–As": 2.64}, "neighbours": {"Au": "4 As at 2.64 Å [AuAs₄ tetrahedron]", "Si": "4 As at 2.36 Å [SiAs₄ tetrahedron, angles 101 to 114°]", "As": "2 Si at 2.36 Å (98° apart), 1 Au at 2.64 Å and 1 As at 2.78 Å"}, "shortest_distances_of_other_pairs_Å": {"Si–Si": 3.55, "Au–Si": 3.93}, "lowest_mixture_of_other_formulas": [{"formula": "SiAs2", "space_group": "Pbam", "share_of_atoms": 0.429, "formation_energy_eV_per_atom": -0.113, "structure_is_from": "the Materials Project"}, {"formula": "AuSiAs", "space_group": "Cc", "share_of_atoms": 0.429, "formation_energy_eV_per_atom": -0.175, "structure_is_from": "our own calculations"}, {"formula": "As", "share_of_atoms": 0.143}], "energy_above_that_mixture_meV_per_atom": 122}, "structure": {"cell": {"a": 5.023, "c": 12.073}, "sites": [["Au", "2a", 0, 0, 0], ["Si", "4d", 0, 0.5, 0.25], ["As", "8i", 0.1956, 0.1956, 0.3749]], "relaxed_in": "r²SCAN", "before_relaxation": {"source": "a calculated one from the Alexandria database", "space_group": "I-42m", "cell": {"a": 5.081, "c": 12.103}, "sites": [["Au", "2a", 0, 0, 0], ["Si", "4d", 0, 0.5, 0.25], ["As", "8i", 0.1928, 0.1928, 0.3758]]}}, "notes_on_the_results": {"notes": ["Through its 4 As, Au shares corners with 8 Si. Through its 4 As, Si shares corners with 4 Au and 4 Si (Si–As–Si 98°).", "No moments survive from a start with parallel spins."]}, "run_times": {"relaxation_and_ground_state": ["The learned potential PET-MAD, first guess at the structure, which DFT may not use (7 atoms): 10 s on 4 vCPUs (Intel Xeon).", "r²SCAN single point, 4 runs (7 atoms): from 14 s (75 k-points, spin-polarised) to 27 s (200 k-points, spin-polarised, light settings) on 4 vCPUs (Intel Xeon), summing to 78 s.", "r²SCAN relaxation (7 atoms, 243 k-points, 5 steps): 26 s on 4 vCPUs (Intel Xeon).", "r²SCAN single point with band energies (7 atoms, 288 k-points, bands at 153 k-points): 40 s on 4 vCPUs (Intel Xeon).", "r²SCAN single point with density of states (7 atoms, 147 k-points, 1,176-point k-mesh for the density of states): 34 s on 4 vCPUs (Intel Xeon).", "r²SCAN+SOC single point with density of states (7 atoms, 147 k-points, 1,176-point k-mesh for the density of states): 15 s on 16 vCPUs (Intel Xeon).", "Together these used 17 vCPU-minutes."]}}